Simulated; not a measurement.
{"material": "amorphous Ge₂Y₂O₇ on 4H-SiC", "family": "amorphous insulators on GaN and silicon carbide", "design": {"channel": "4H-SiC", "host": "Y", "guest": "Ge", "share": 0.5, "nitrogen": 0}, "what": "one cell of amorphous Ge₂Y₂O₇", "formula": "Y20Ge20O70", "method": "Quenched from the melt with the learned potential PET-MAD, which also gave the vibrations, and relaxed with its cell in r²SCAN (our DFT code). The gap with vibrations is from one snapshot, so its difference from the gap at rest is noisy. A gap is at Γ. It passes over one filled level for every 20 anions, and up to as many empty ones that are spread over fewer than ten atoms. The optical permittivity is from r²SCAN in VASP.", "check_against_measurements": {"summary": "Barriers for holes were compared with 18 photoemission values from three groups, mostly of simple oxides on GaN. A change of insulator within one group's values was 0.63 eV off, against 1.03 eV for predicting no change, but among the metal oxides alone it was hardly better than predicting no change. Barriers for electrons failed the same check (1.6 eV off, no better than no change), and oxynitrides, the interface's own dipole and the other properties are unchecked.", "properties": {"barrier for holes": {"bar": "missed, with an error in a change of 0.63 eV, where 0.5 was allowed and predicting no change gives 1.03", "least_change_taken_as_resolved": "0.65 eV"}}, "failed": {"barrier for electrons": "an error in a change of 1.63 eV, against a bar of 0.50 and 1.60 for predicting no change"}}, "known_limit": "Against 12 measured cases on GaN and SiC, ten of this method's conduction edges were within about 0.8 eV, as often high as low. MgO's was about 3 eV too low, and that of an oxide of Al and Ti 1.5 eV too high. So a change in the barrier for electrons between insulators was no better than predicting none.", "caveats": ["By our own rule, a cell is partly crystallised if its cations' strongest Bragg peak is over half a perfect crystal's. Glassy ones have 0.15 to 0.4 of it, and some lie between.", "The hybrid's gaps of these glasses can miss those of real films by about 2 eV either way. Silica's is 9.9 eV against a measured 8.9 (Afanas'ev and Stesmans, 2000), and MgO's barriers on GaN are 2.3 eV for holes and 0.1 for electrons, against a measured 1.2 and 2.8 (Supardan and colleagues, 2019)."], "quench_ps": 14.1, "partly_crystallised": false, "density_g_cm3": 4.767, "optical_permittivity_zz": 3.406, "gap_ev": {"r2scan": 3.746, "hse06": 4.816, "dielectric_dependent_pbe0": 5.977, "dielectric_dependent_pbe0_with_vibrations": 5.843}, "cations": {"Ge": {"anions_around": 4.2, "median_bond_angstrom": 1.769}, "Y": {"anions_around": 7.05, "median_bond_angstrom": 2.359}}, "largest_force_left_ev_angstrom": 0.037, "structure_from_learned_potential": {"lattice_angstrom": [[11.523, 0.0, 0.0], [0.0, 11.523, 0.0], [0.0, 0.0, 11.523]], "sites_fractional": [["Ge", 0.7862, 0.2438, 0.5248], ["O", 0.2667, 0.5885, 0.7716], ["O", 0.3856, 0.2445, 0.4206], ["Ge", 0.9948, 0.4524, 0.8615], ["O", 0.1532, 0.2043, 0.3859], ["O", 0.9769, 0.5496, 0.9764], ["O", 0.4654, 0.1427, 0.1453], ["Y", 0.7343, 0.318, 0.8729], ["O", 0.7677, 0.4538, 0.0428], ["O", 0.6547, 0.2994, 0.4795], ["O", 0.9268, 0.7033, 0.391], ["O", 0.3228, 0.567, 0.1173], ["O", 0.3231, 0.6908, 0.5371], ["O", 0.4085, 0.8068, 0.7544], ["Y", 0.9828, 0.7921, 0.2199], ["Ge", 0.9205, 0.0244, 0.4636], ["Y", 0.3743, 0.0142, 0.698], ["O", 0.0677, 0.1152, 0.0148], ["Ge", 0.9696, 0.7664, 0.517], ["Y", 0.227, 0.988, 0.9561], ["O", 0.5208, 0.3765, 0.226], ["Ge", 0.7057, 0.9406, 0.2091], ["Ge", 0.6084, 0.7266, 0.3647], ["O", 0.2418, 0.7902, 0.9314], ["Y", 0.6041, 0.4938, 0.5674], ["O", 0.3902, 0.414, 0.9277], ["O", 0.5737, 0.9208, 0.1376], ["O", 0.1138, 0.8047, 0.5513], ["O", 0.051, 0.4954, 0.4734], ["Y", 0.1595, 0.5925, 0.6025], ["Y", 0.4576, 0.2019, 0.958], ["O", 0.7805, 0.0928, 0.476], ["O", 0.5373, 0.1104, 0.6039], ["O", 0.9519, 0.4586, 0.2101], ["Ge", 0.1441, 0.2477, 0.008], ["Ge", 0.3319, 0.3901, 0.4475], ["O", 0.1019, 0.2516, 0.7049], ["Y", 0.0918, 0.0891, 0.2187], ["O", 0.6107, 0.173, 0.8341], ["O", 0.3958, 0.2305, 0.744], ["O", 0.5056, 0.6081, 0.674], ["Y", 0.1456, 0.4705, 0.1791], ["Ge", 0.5452, 0.223, 0.7055], ["O", 0.5979, 0.3218, 0.0028], ["O", 0.0833, 0.912, 0.0896], ["Ge", 0.2819, 0.1291, 0.4111], ["Ge", 0.764, 0.8458, 0.7886], ["Y", 0.5661, 0.217, 0.3171], ["Y", 0.6193, 0.9551, 0.5192], ["O", 0.9485, 0.0773, 0.8053], ["Ge", 0.8382, 0.5991, 0.6925], ["O", 0.4214, 0.0127, 0.8928], ["O", 0.4431, 0.6715, 0.9378], ["Y", 0.8832, 0.5095, 0.3871], ["Y", 0.071, 0.3078, 0.5203], ["Ge", 0.4371, 0.0056, 0.2063], ["O", 0.6114, 0.3609, 0.7072], ["Y", 0.2773, 0.8524, 0.4394], ["O", 0.8011, 0.1583, 0.0175], ["O", 0.8427, 0.6698, 0.1604], ["O", 0.7083, 0.0912, 0.2425], ["O", 0.914, 0.8654, 0.8188], ["O", 0.6882, 0.92, 0.6841], ["O", 0.3596, 0.9168, 0.1045], ["O", 0.0038, 0.1021, 0.5624], ["O", 0.1312, 0.3882, 0.945], ["O", 0.287, 0.038, 0.2866], ["O", 0.7445, 0.6957, 0.7597], ["O", 0.0935, 0.647, 0.157], ["O", 0.2022, 0.9789, 0.7717], ["O", 0.8508, 0.4848, 0.7906], ["O", 0.2719, 0.4577, 0.3265], ["Y", 0.9037, 0.9921, 0.9774], ["O", 0.2691, 0.0365, 0.5283], ["O", 0.6965, 0.856, 0.3403], ["Y", 0.4512, 0.5447, 0.2751], ["Y", 0.2388, 0.756, 0.1286], ["O", 0.6522, 0.5823, 0.3471], ["O", 0.8921, 0.8946, 0.5509], ["O", 0.08, 0.476, 0.7391], ["O", 0.2497, 0.3997, 0.575], ["O", 0.9358, 0.3054, 0.8754], ["O", 0.7884, 0.5417, 0.5619], ["O", 0.5567, 0.5447, 0.0932], ["O", 0.7238, 0.3106, 0.2177], ["O", 0.8372, 0.9174, 0.1426], ["O", 0.9655, 0.6745, 0.6439], ["O", 0.5048, 0.0234, 0.346], ["Ge", 0.636, 0.4062, 0.1216], ["Ge", 0.8054, 0.1908, 0.1648], ["O", 0.1795, 0.8093, 0.2959], ["O", 0.8934, 0.3203, 0.4532], ["O", 0.4601, 0.4661, 0.4533], ["O", 0.1671, 0.2738, 0.1537], ["Ge", 0.8835, 0.542, 0.0984], ["O", 0.5981, 0.7445, 0.5169], ["Ge", 0.4289, 0.5337, 0.0078], ["Ge", 0.4561, 0.7342, 0.6087], ["Y", 0.04, 0.9514, 0.6948], ["Ge", 0.3267, 0.7071, 0.838], ["O", 0.4678, 0.7369, 0.3048], ["O", 0.2642, 0.1944, 0.9318], ["O", 0.8311, 0.2493, 0.6752], ["O", 0.9865, 0.9687, 0.3423], ["Ge", 0.9643, 0.2141, 0.7523], ["O", 0.7031, 0.887, 0.9224], ["O", 0.9355, 0.1804, 0.2319], ["Y", 0.5193, 0.8686, 0.9585], ["Y", 0.2592, 0.3727, 0.7853], ["O", 0.4414, 0.8867, 0.5609]]}, "structure_after_r2scan": {"lattice_angstrom": [[11.713, -0.021, -0.065], [-0.021, 11.239, -0.088], [-0.065, -0.088, 11.514]], "sites_fractional": [["Ge", 0.7906, 0.2456, 0.5226], ["O", 0.2622, 0.5844, 0.7658], ["O", 0.3888, 0.243, 0.4239], ["Ge", 0.9958, 0.4549, 0.8533], ["O", 0.1561, 0.2064, 0.3879], ["O", 0.9709, 0.558, 0.9667], ["O", 0.4638, 0.1424, 0.1433], ["Y", 0.7358, 0.3153, 0.8755], ["O", 0.7653, 0.457, 0.0359], ["O", 0.6608, 0.3022, 0.4793], ["O", 0.9284, 0.6976, 0.3856], ["O", 0.3257, 0.5698, 0.1291], ["O", 0.3276, 0.6849, 0.5371], ["O", 0.3958, 0.8085, 0.7569], ["Y", 0.9778, 0.7908, 0.2187], ["Ge", 0.9221, 0.0216, 0.4637], ["Y", 0.3676, 0.0174, 0.6978], ["O", 0.0728, 0.1236, 0.0191], ["Ge", 0.9806, 0.7634, 0.5081], ["Y", 0.2265, 0.9937, 0.9555], ["O", 0.5238, 0.3775, 0.2234], ["Ge", 0.7023, 0.941, 0.2074], ["Ge", 0.6092, 0.7291, 0.3695], ["O", 0.2237, 0.7882, 0.9263], ["Y", 0.6135, 0.5051, 0.5802], ["O", 0.3885, 0.414, 0.9315], ["O", 0.5708, 0.9166, 0.1382], ["O", 0.123, 0.7992, 0.5426], ["O", 0.0641, 0.4905, 0.437], ["Y", 0.1634, 0.5911, 0.5932], ["Y", 0.4559, 0.2062, 0.9591], ["O", 0.7843, 0.0903, 0.4724], ["O", 0.5346, 0.1136, 0.6015], ["O", 0.9446, 0.4409, 0.2008], ["Ge", 0.1463, 0.2622, 0.0131], ["Ge", 0.3449, 0.3914, 0.4618], ["O", 0.1029, 0.2487, 0.7065], ["Y", 0.0912, 0.0927, 0.2203], ["O", 0.6077, 0.1703, 0.8353], ["O", 0.3962, 0.2314, 0.7449], ["O", 0.5047, 0.6108, 0.6877], ["Y", 0.1287, 0.4723, 0.2412], ["Ge", 0.5446, 0.2248, 0.708], ["O", 0.6001, 0.3202, 0.0047], ["O", 0.0741, 0.9142, 0.0906], ["Ge", 0.284, 0.1288, 0.4081], ["Ge", 0.7621, 0.8428, 0.7879], ["Y", 0.5655, 0.2195, 0.3194], ["Y", 0.6216, 0.9581, 0.5254], ["O", 0.9508, 0.0747, 0.8077], ["Ge", 0.8499, 0.5982, 0.6809], ["O", 0.4131, 0.0144, 0.8937], ["O", 0.4265, 0.6747, 0.943], ["Y", 0.8603, 0.5088, 0.3651], ["Y", 0.0697, 0.3083, 0.5217], ["Ge", 0.4341, 0.0039, 0.2042], ["O", 0.614, 0.3638, 0.7115], ["Y", 0.292, 0.8457, 0.4295], ["O", 0.8045, 0.1635, 0.0201], ["O", 0.8432, 0.6538, 0.1752], ["O", 0.7043, 0.0966, 0.2388], ["O", 0.9085, 0.8608, 0.8288], ["O", 0.706, 0.9332, 0.6826], ["O", 0.3563, 0.9092, 0.1034], ["O", 0.0051, 0.1008, 0.5643], ["O", 0.1292, 0.393, 0.9312], ["O", 0.2859, 0.0424, 0.2784], ["O", 0.7472, 0.695, 0.7332], ["O", 0.0845, 0.6376, 0.1614], ["O", 0.1973, 0.9822, 0.7709], ["O", 0.8539, 0.486, 0.7821], ["O", 0.2892, 0.4631, 0.3424], ["Y", 0.914, 0.9961, 0.9844], ["O", 0.2742, 0.0308, 0.5212], ["O", 0.6953, 0.86, 0.3423], ["Y", 0.453, 0.545, 0.281], ["Y", 0.2278, 0.7476, 0.1213], ["O", 0.6558, 0.584, 0.3414], ["O", 0.8995, 0.889, 0.5487], ["O", 0.0734, 0.4754, 0.7243], ["O", 0.2519, 0.3985, 0.579], ["O", 0.935, 0.3066, 0.8731], ["O", 0.7982, 0.5373, 0.5505], ["O", 0.5551, 0.5518, 0.0934], ["O", 0.7285, 0.3241, 0.2224], ["O", 0.8299, 0.9131, 0.1395], ["O", 0.9757, 0.6754, 0.638], ["O", 0.4989, 0.023, 0.3455], ["Ge", 0.637, 0.4131, 0.1203], ["Ge", 0.8049, 0.1981, 0.168], ["O", 0.1835, 0.8047, 0.2923], ["O", 0.896, 0.3219, 0.4504], ["O", 0.4748, 0.4632, 0.4644], ["O", 0.1617, 0.2912, 0.1598], ["Ge", 0.8889, 0.5356, 0.0916], ["O", 0.6005, 0.7363, 0.5224], ["Ge", 0.4235, 0.5356, 0.0162], ["Ge", 0.4542, 0.7333, 0.6157], ["Y", 0.0351, 0.9416, 0.7007], ["Ge", 0.3151, 0.7071, 0.8379], ["O", 0.4669, 0.7416, 0.3187], ["O", 0.2644, 0.2014, 0.9404], ["O", 0.8341, 0.2468, 0.6728], ["O", 0.9888, 0.9652, 0.3427], ["Ge", 0.9659, 0.2126, 0.7503], ["O", 0.686, 0.8664, 0.9147], ["O", 0.9323, 0.1743, 0.2343], ["Y", 0.5113, 0.8655, 0.9587], ["Y", 0.257, 0.3719, 0.7849], ["O", 0.4481, 0.8863, 0.5681]]}, "run_times": ["r²SCAN and HSE06 on the channel's crystal in our DFT code (8 atoms): 8 s on 16 vCPUs (Intel Xeon).", "melt, quench and vibrations of the glass with PET-MAD, 6 runs (110 atoms): 1,279 to 2,156 s each on 4 vCPUs (AMD EPYC, Intel Xeon).", "r²SCAN relaxation of the glass in our DFT code, 6 runs (110 atoms): 194 to 451 s each on 16 vCPUs (AMD EPYC, Intel Xeon).", "levels of the glass in our DFT code, once with HSE06 and twice with dielectric-dependent PBE0, 6 runs (110 atoms): 304 to 824 s each on 16 vCPUs (AMD EPYC, Intel Xeon).", "melt and quench of the insulator on the channel with PET-MAD, 10 runs (279 atoms): 930 to 4,121 s each on 16 vCPUs (AMD EPYC).", "r²SCAN relaxation of the stack in our DFT code, 10 runs (375 atoms): 166 to 498 s each on 16 vCPUs (AMD EPYC, Intel Xeon)."]}